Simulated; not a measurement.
{"material": "HfO2 with Y on 6.25% of the cation sites and Ta on 6.25% of the cation sites, stress-free", "series": ["Fluorite oxides with 2 Y on cation sites and 2 Ta on cation sites, in a cell of 32 formula units, stress-free: the host changes", "HfO2 with 2 X on cation sites and 2 Ta on cation sites, in a cell of 32 formula units, stress-free: the element X changes", "HfO2 with 2 Y on cation sites and 2 X on cation sites, in a cell of 32 formula units, stress-free: the element X changes", "HfO2 with n Y on cation sites and n Ta on cation sites, in a cell of 32 formula units, stress-free: the number n changes"], "method": "Plane-wave PAW DFT in our DFT code, with static nuclei, in a neutral periodic cell of 32 formula units, Hf28Y2Ta2O64. Structures were searched with the learned potential PET-MAD, which also proposed the steps, and relaxed on r²SCAN+rVV10's forces at the k-point (¼, ¼, ¼). Values in r²SCAN, PBEsol and LDA are each relaxed again in that functional, on its own lattice, and HSE06's are single points on the r²SCAN+rVV10 structures. Energies, gaps and charges are taken on four k-points that include Γ, after a search for lower electronic states, which also tries spin in the main method, and in the others if the gap is narrow. A gap is between the last filled and the first empty level there, a defect's included. The smooth cutoff is centred at 570 eV, or 510 eV in HSE06. The cell's edges are free and its angles held, but for the monoclinic phase's own. The polar phase's long axis is a, its polar and spacer layers alternate along b, and its polar axis is c. Space groups are those of the pure oxides. Each phase was tested for a plateau by relaxing its atoms further, towards 0.001 eV/Å, and then its cell if they moved, and any fall of over 0.5 meV per formula unit was kept. The cations are in one fixed quasi-random arrangement. Coordinations are Hoppe's effective ones, with their weighted bond lengths. The search for the tetragonal phase leans against forms in which Hf and Zr lose their eighth bond, and of two searches for a sevenfold phase, one that keeps it whole is preferred to one that half collapses. Two cells' levels are lined up by the mean electrostatic potential at their O atoms. There is no vibrational, surface or interface energy.", "known_errors": ["The checks against measurements give mean differences, for r²SCAN+rVV10 unless another method is named. Our marks were set beforehand. A value's is in brackets, and changes between compositions or stresses have to be within 50% of their size, with 80% going the right way.", "The polar phase's lattice constants, against measured ones of HfO2 with Ce, Y or Zr and of ZrO2: 0.6% off on 16 values (mark 1%). This met our marks.", "The HSE06 gap, against a film of Hf0.5Zr0.5O2: 6% too high on 1 value (mark 10%). This met our marks.", "The tetragonal phase's energy over the monoclinic's at 0 K, against the heats of that change in hot HfO2 and ZrO2: 28% too high on 2 values (mark 30%); the change is 98% off. This missed our marks.", "Whether the dopants with which one lab found a high remanent polarisation (Y, La, Sr, Ba, Nd, Sm and Er) favour polar over monoclinic HfO2, at 6.25%, more than those with a low one (Al, Ga, In, Mg, Co and Ni): 42 of 42 pairs go the right way. This met our marks. The order within either group wasn't tested.", "Which way HfO2's phases move with more Y, Sr, Ba, Mg or Ce, against experiment: 5 of 6 go the right way. This met our marks. The wrong one is Mg's.", "Other dopants weren't checked, nor the effects of vacancies or strain.", "VASP's r²SCAN+rVV10 differs by 6% on 23 energies (of 36 meV per formula unit on average).", "In undoped crystals, on 33 energies (of 47 meV per formula unit on average), the differences from the RPA are 6% for r²SCAN+rVV10, 33% for r²SCAN, 13% for PBEsol, 35% for LDA and 50% for HSE06.", "A doped cell's stress-free phases are searched twice, the second time harder. So a lower form may remain.", "Another quasi-random arrangement of the dopants changed 84 energies between phases by 24% on average, and 28 meV per formula unit at most."], "doubts": ["Some of these results are doubtful; see the notes after them."], "energy_over_the_polar_phase_meV_per_formula_unit": {"monoclinic (P2₁/c)": {"r²SCAN+rVV10": -36.8, "r²SCAN": -53.9, "PBEsol": -53.7, "LDA": -42.3, "HSE06": -62.1, "methods_agree_on_the_sign": "yes"}, "antipolar orthorhombic (Pbca)": {"r²SCAN+rVV10": -19.2, "r²SCAN": -15.3, "PBEsol": -16.1, "LDA": -18.2, "HSE06": -12.7, "methods_agree_on_the_sign": "yes"}, "tetragonal (P4₂/nmc)": {"r²SCAN+rVV10": 56.8, "r²SCAN": 55.8, "PBEsol": 53.5, "LDA": 49.1, "HSE06": 51.3, "methods_agree_on_the_sign": "yes"}, "non-polar orthorhombic (Pbcn)": {"r²SCAN+rVV10": 60.9, "r²SCAN": 16.2, "PBEsol": 58.0, "LDA": 117.9, "HSE06": -8.1, "methods_agree_on_the_sign": "no"}}, "lowest_of_these": {"r²SCAN+rVV10": "monoclinic", "r²SCAN": "monoclinic", "PBEsol": "monoclinic", "LDA": "monoclinic", "HSE06": "monoclinic"}, "r²SCAN+rVV10_over_the_polar_phase_in_two_other_quasi_random_arrangements_searched_once_meV_per_formula_unit": [{"monoclinic": -40.9, "antipolar": -19.7, "Pbcn": 52.6}, {"monoclinic": -37.1, "antipolar": -19.1, "tetragonal": 63.7, "Pbcn": 51.0}], "changes": {"from": "HfO2, stress-free", "the monoclinic (P2₁/c) phase's energy over the polar phase's, in meV per formula unit": {"r²SCAN+rVV10": 7.4, "r²SCAN": 7.8, "PBEsol": 7.1, "LDA": 7.3, "HSE06": 7.2, "methods_agree_on_the_sign": "yes"}, "the antipolar orthorhombic (Pbca) phase's energy over the polar phase's, in meV per formula unit": {"r²SCAN+rVV10": 0.6, "r²SCAN": 0.7, "PBEsol": 0.6, "LDA": 0.4, "HSE06": 0.7, "methods_agree_on_the_sign": "too close to tell"}, "the tetragonal (P4₂/nmc) phase's energy over the polar phase's, in meV per formula unit": {"r²SCAN+rVV10": -24.5, "r²SCAN": -26.9, "PBEsol": -21.8, "LDA": -19.2, "HSE06": -25.9, "methods_agree_on_the_sign": "yes"}, "the non-polar orthorhombic (Pbcn) phase's energy over the polar phase's, in meV per formula unit": {"r²SCAN+rVV10": -5.0, "r²SCAN": -4.2, "PBEsol": -4.6, "LDA": -5.1, "HSE06": -4.0, "methods_agree_on_the_sign": "yes"}, "the polar phase's gap, in eV": {"r²SCAN+rVV10": -0.74, "r²SCAN": -0.74, "PBEsol": -0.65, "LDA": -0.64, "HSE06": -0.75, "methods_agree_on_the_sign": "yes"}, "the polar phase's last filled and first empty levels, in eV": {"HSE06": [0.03, -0.73]}}, "phases": {"polar orthorhombic (Pca2₁)": {"search": "PET-MAD relaxed 51 starts, of which 51 kept this phase, and r²SCAN+rVV10 refined 2.", "r²SCAN+rVV10": {"a_b_c_A": [5.239, 5.03, 5.055], "volume_per_cation_site_A3": 33.3, "by_element": {"Y": {"coordination": 6.8, "bond_A": 2.256, "bader_charge_e": 2.25}, "Hf": {"coordination": 6.8, "bond_A": 2.132, "bader_charge_e": 2.73}, "Ta": {"coordination": 6.6, "bond_A": 2.045, "bader_charge_e": 3.04}, "O": {"coordination": 3.4, "bond_A": 2.129, "bader_charge_e": -1.36}}, "mean_anion_shifts_from_fluorite_A": {"tetragonal_along_a": 0.351, "polar_along_c": 0.285, "antipolar_along_c": 0.283}, "rms_shift_from_the_pure_phase_A": 0.07}, "r²SCAN": {"a_b_c_A": [5.255, 5.042, 5.071]}, "PBEsol": {"a_b_c_A": [5.235, 5.029, 5.053]}, "LDA": {"a_b_c_A": [5.189, 4.989, 5.009]}, "gap_eV": {"r²SCAN+rVV10": 4.24, "r²SCAN": 4.24, "PBEsol": 3.73, "LDA": 3.73, "HSE06": 5.39}}, "monoclinic (P2₁/c)": {"search": "PET-MAD relaxed 51 starts, of which 51 kept this phase, and r²SCAN+rVV10 refined 2.", "r²SCAN+rVV10": {"a_b_c_A": [5.266, 5.1, 5.195], "angles_deg": [90.0, 90.0, 99.2], "volume_per_cation_site_A3": 34.43, "by_element": {"Y": {"coordination": 6.7, "bond_A": 2.245, "bader_charge_e": 2.24}, "Hf": {"coordination": 6.7, "bond_A": 2.127, "bader_charge_e": 2.72}, "Ta": {"coordination": 6.6, "bond_A": 2.044, "bader_charge_e": 3.04}, "O": {"coordination": 3.4, "bond_A": 2.126, "bader_charge_e": -1.36}}}, "r²SCAN": {"a_b_c_A": [5.303, 5.124, 5.192], "angles_deg": [90.0, 90.0, 99.4]}, "PBEsol": {"a_b_c_A": [5.279, 5.109, 5.184], "angles_deg": [90.0, 90.0, 99.6]}, "LDA": {"a_b_c_A": [5.219, 5.058, 5.153], "angles_deg": [90.0, 90.0, 99.5]}, "gap_eV": {"r²SCAN+rVV10": 4.12, "r²SCAN": 4.1, "PBEsol": 3.59, "LDA": 3.6, "HSE06": 5.24}, "last_filled_and_first_empty_levels'_shifts_from_the_polar_phase_eV": {"HSE06": [0.03, -0.12]}}, "antipolar orthorhombic (Pbca)": {"search": "PET-MAD relaxed 51 starts, of which 51 kept this phase, and r²SCAN+rVV10 refined 2.", "r²SCAN+rVV10": {"a_b_c_A": [5.225, 5.004, 5.059], "volume_per_cation_site_A3": 33.07, "by_element": {"Y": {"coordination": 6.8, "bond_A": 2.259, "bader_charge_e": 2.25}, "Hf": {"coordination": 6.8, "bond_A": 2.134, "bader_charge_e": 2.73}, "Ta": {"coordination": 6.8, "bond_A": 2.052, "bader_charge_e": 3.05}, "O": {"coordination": 3.4, "bond_A": 2.13, "bader_charge_e": -1.36}}}, "r²SCAN": {"a_b_c_A": [5.235, 5.019, 5.074]}, "PBEsol": {"a_b_c_A": [5.223, 5.003, 5.057]}, "LDA": {"a_b_c_A": [5.182, 4.961, 5.012]}, "gap_eV": {"r²SCAN+rVV10": 4.25, "r²SCAN": 4.23, "PBEsol": 3.74, "LDA": 3.75, "HSE06": 5.4}, "last_filled_and_first_empty_levels'_shifts_from_the_polar_phase_eV": {"HSE06": [-0.12, -0.1]}}, "tetragonal (P4₂/nmc)": {"search": "PET-MAD relaxed 51 starts, of which 51 kept this phase, and r²SCAN+rVV10 refined 5.", "r²SCAN+rVV10": {"a_b_c_A": [5.186, 5.072, 5.07], "volume_per_cation_site_A3": 33.34, "by_element": {"Y": {"coordination": 7.7, "bond_A": 2.308, "bader_charge_e": 2.26}, "Hf": {"coordination": 6.6, "bond_A": 2.134, "bader_charge_e": 2.74}, "Ta": {"coordination": 5.3, "bond_A": 1.972, "bader_charge_e": 3.02}, "O": {"coordination": 3.2, "bond_A": 2.129, "bader_charge_e": -1.36}}, "rms_shift_from_the_pure_phase_A": 0.22, "share_of_Hf_and_Zr_with_eight_bonds_of_those_that_vacancies_allow": 0.64}, "r²SCAN": {"a_b_c_A": [5.213, 5.081, 5.084]}, "PBEsol": {"a_b_c_A": [5.178, 5.069, 5.068]}, "LDA": {"a_b_c_A": [5.098, 5.032, 5.014]}, "gap_eV": {"r²SCAN+rVV10": 4.35, "r²SCAN": 4.37, "PBEsol": 3.86, "LDA": 3.82, "HSE06": 5.52}, "last_filled_and_first_empty_levels'_shifts_from_the_polar_phase_eV": {"HSE06": [-0.11, 0.02]}}, "non-polar orthorhombic (Pbcn)": {"search": "PET-MAD relaxed 51 starts, of which 51 kept this phase, and r²SCAN+rVV10 refined 2.", "r²SCAN+rVV10": {"a_b_c_A": [5.717, 4.917, 5.21], "volume_per_cation_site_A3": 36.62, "by_element": {"Y": {"coordination": 5.8, "bond_A": 2.221, "bader_charge_e": 2.26}, "Hf": {"coordination": 5.8, "bond_A": 2.08, "bader_charge_e": 2.74}, "Ta": {"coordination": 5.7, "bond_A": 1.987, "bader_charge_e": 3.05}, "O": {"coordination": 2.9, "bond_A": 2.078, "bader_charge_e": -1.36}}}, "r²SCAN": {"a_b_c_A": [5.748, 4.919, 5.23]}, "PBEsol": {"a_b_c_A": [5.72, 4.919, 5.206]}, "LDA": {"a_b_c_A": [5.638, 4.901, 5.149]}, "gap_eV": {"r²SCAN+rVV10": 4.75, "r²SCAN": 4.73, "PBEsol": 4.25, "LDA": 4.28, "HSE06": 5.91}, "last_filled_and_first_empty_levels'_shifts_from_the_polar_phase_eV": {"HSE06": [-0.36, 0.16]}}}, "r²SCAN+rVV10_structure_of_the_polar_phase": {"cell_A": [[10.477, 0.0, 0.0], [0.0, 10.06, 0.0], [0.0, 0.0, 10.11]], "fractional_positions": {"Y": "0.0129 0.0072 0.0011; 0.5135 0.5042 0.5004", "Hf": "0.0171 0.0086 0.5002; 0.9842 0.2421 0.2514; 0.9852 0.2411 0.7496; 0.0152 0.5092 0.9998; 0.0159 0.5085 0.4998; 0.9827 0.7420 0.2528; 0.9817 0.7407 0.7493; 0.2341 0.0090 0.2488; 0.2337 0.0101 0.7501; 0.2644 0.2402 0.9974; 0.2672 0.2385 0.4974; 0.2334 0.5085 0.7516; 0.2682 0.7428 0.9982; 0.2651 0.7432 0.5018; 0.5170 0.0096 0.0006; 0.5156 0.0081 0.4977; 0.4854 0.2407 0.2506; 0.4837 0.2397 0.7509; 0.5165 0.5075 0.0000; 0.4854 0.7415 0.2499; 0.7347 0.0107 0.2499; 0.7359 0.0095 0.7518; 0.7668 0.2438 0.0020; 0.7679 0.2407 0.5012; 0.7340 0.5106 0.2500; 0.7334 0.5077 0.7500; 0.7672 0.7415 0.9989; 0.7650 0.7412 0.4995", "Ta": "0.2329 0.5098 0.2485; 0.4843 0.7414 0.7488", "O": "0.1360 0.1526 0.1301; 0.1188 0.1443 0.3757; 0.1327 0.1441 0.6237; 0.1256 0.1529 0.8702; 0.0694 0.4175 0.1875; 0.1884 0.4131 0.4223; 0.0685 0.4103 0.6793; 0.1855 0.4139 0.9329; 0.1402 0.6415 0.1281; 0.1166 0.6429 0.3739; 0.1343 0.6432 0.6244; 0.1163 0.6445 0.8759; 0.0720 0.9065 0.1932; 0.1867 0.9112 0.4349; 0.0685 0.9084 0.6806; 0.1923 0.9072 0.9255; 0.3826 0.1116 0.1243; 0.3684 0.0960 0.3742; 0.3828 0.1044 0.6244; 0.3691 0.1031 0.8754; 0.3131 0.3512 0.1843; 0.4313 0.3245 0.4263; 0.3191 0.3439 0.6753; 0.4321 0.3394 0.9318; 0.3810 0.6010 0.1274; 0.3554 0.6080 0.3688; 0.3833 0.6159 0.6336; 0.3697 0.6077 0.8745; 0.3221 0.8433 0.1738; 0.4360 0.8350 0.4325; 0.3225 0.8398 0.6849; 0.4410 0.8358 0.9236; 0.6326 0.1453 0.1246; 0.6173 0.1434 0.3739; 0.6332 0.1397 0.6252; 0.6151 0.1456 0.8762; 0.5656 0.4103 0.1812; 0.6919 0.4054 0.4245; 0.5711 0.4063 0.6933; 0.6854 0.4149 0.9356; 0.6313 0.6447 0.1223; 0.6231 0.6517 0.3710; 0.6310 0.6533 0.6321; 0.6125 0.6486 0.8723; 0.5669 0.9112 0.1817; 0.6846 0.9128 0.4341; 0.5623 0.9033 0.6862; 0.6856 0.9134 0.9334; 0.8768 0.1125 0.1314; 0.8688 0.1052 0.3769; 0.8852 0.1037 0.6260; 0.8611 0.1137 0.8711; 0.8218 0.3465 0.1790; 0.9395 0.3366 0.4339; 0.8185 0.3403 0.6799; 0.9379 0.3389 0.9328; 0.8852 0.6088 0.1245; 0.8685 0.6035 0.3753; 0.8815 0.6045 0.6237; 0.8657 0.5987 0.8749; 0.8184 0.8426 0.1783; 0.9336 0.8380 0.4323; 0.8156 0.8410 0.6799; 0.9297 0.8286 0.9237"}}, "notes_on_the_results": {"doubts": ["The cell that is listed as tetragonal is so only on average. It has distorted with the cell's own period, and only 64% of the Hf and Zr that could have eight bonds keep them. An undistorted tetragonal phase would lie higher."]}, "run_times": ["one phase's search with PET-MAD, and its r²SCAN+rVV10 relaxations in our DFT code, 10 runs (96 atoms): 186 to 580 s each on 4 vCPUs (AMD EPYC).", "tighter r²SCAN+rVV10 relaxations of the phases in our DFT code, 14 runs (96 atoms): 68 to 459 s each on 8 vCPUs (AMD EPYC, Intel Xeon).", "r²SCAN+rVV10 single points in our DFT code, with a search for lower electronic states and Bader charges (96 atoms): 1,217 s on 16 vCPUs (AMD EPYC).", "the phases, bands and saddle relaxed again in r²SCAN, in our DFT code, with steps from PET-MAD (96 atoms): 1,803 s on 8 vCPUs (Intel Xeon).", "tighter r²SCAN relaxations of the phases in our DFT code (96 atoms): 1,821 s on 8 vCPUs (Intel Xeon).", "r²SCAN single points in our DFT code, with a search for lower electronic states (96 atoms): 653 s on 16 vCPUs (AMD EPYC).", "the phases, bands and saddle relaxed again in PBEsol, in our DFT code, with steps from PET-MAD (96 atoms): 1,385 s on 8 vCPUs (AMD EPYC).", "tighter PBEsol relaxations of the phases in our DFT code (96 atoms): 746 s on 8 vCPUs (Intel Xeon).", "PBEsol single points in our DFT code, with a search for lower electronic states (96 atoms): 121 s on 16 vCPUs (AMD EPYC).", "the phases, bands and saddle relaxed again in LDA, in our DFT code, with steps from PET-MAD (96 atoms): 2,044 s on 8 vCPUs (AMD EPYC).", "tighter LDA relaxations of the phases in our DFT code (96 atoms): 321 s on 8 vCPUs (AMD EPYC).", "LDA single points in our DFT code, with a search for lower electronic states (96 atoms): 308 s on 16 vCPUs (Intel Xeon Platinum 8259CL).", "HSE06 single points in our DFT code, with a search for lower electronic states (96 atoms): 84 s on one H200.", "one phase's search with PET-MAD, and its r²SCAN+rVV10 relaxations in our DFT code, 10 runs (96 atoms): 164 to 566 s each on 8 vCPUs (AMD EPYC).", "r²SCAN+rVV10 single points in our DFT code, with a search for lower electronic states, 3 runs (96 atoms): 133 to 190 s each on 16 vCPUs (AMD EPYC).", "HSE06 single points in our DFT code, with a search for lower electronic states (96 atoms): 101 s on one H100."]}